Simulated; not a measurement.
{"formula": "ThB4O8", "space_group": "C2/c", "property": "Raman spectrum", "method": {"name": "harmonic modes at Γ, from force constants, Born charges and Raman tensors by perturbation theory in r²SCAN, with Placzek's formula for a powder's areas at 532 nm and 300 K, off resonance", "program": "The DFT code, with our own scripts for the modes, their symmetries and their areas", "known_error": "In our tests on 40 insulators, half of 110 measured Raman lines were met within 1.4%, and nine in ten within 7%; the line of largest area was the one that is measured strongest in 8 of 10 crystals (whose spectra we took from memory), and no efficiency was set against a measured one."}, "notes": ["Strongest means of largest area. Widths aren't calculated, and a narrow line may stand taller.", "Only a few kinds of bond are examined in naming a mode's motion, so it may also stretch others.", "The vibrations are calculated without spin–orbit coupling, which can shift them with such heavy atoms.", "The remaining notes are on the crystal's structure and ground state.", "The gap in r²SCAN is typically 20 to 30% too narrow, by our tests."], "caution": "Some of these results are doubtful; see the notes after them.", "values": {"lines_allowed_by_symmetry": 39, "strongest_line_cm-1": 82, "strongest_line_percent_of_area": 21, "strongest_line_efficiency_1e-9_per_cm_per_sr": 38, "total_efficiency_1e-9_per_cm_per_sr": 180, "lines": [{"frequency_cm-1": 82, "symmetry": "Ag", "area_percent_of_strongest": 100, "kinetic_energy_and_motion": "Th 99%"}, {"frequency_cm-1": 95, "symmetry": "Bg", "area_percent_of_strongest": 2, "kinetic_energy_and_motion": "Th 91%"}, {"frequency_cm-1": 146, "symmetry": "Bg", "area_percent_of_strongest": 4, "kinetic_energy_and_motion": "Th 80%, O 17%"}, {"frequency_cm-1": 193, "symmetry": "Bg", "area_percent_of_strongest": 7, "kinetic_energy_and_motion": "O 86%"}, {"frequency_cm-1": 211, "symmetry": "Ag", "area_percent_of_strongest": "<1", "kinetic_energy_and_motion": "O 84%, B 16%"}, {"frequency_cm-1": 228, "symmetry": "Bg", "area_percent_of_strongest": 10, "kinetic_energy_and_motion": "O 73%, Th 16%"}, {"frequency_cm-1": 236, "symmetry": "Ag", "area_percent_of_strongest": 97, "kinetic_energy_and_motion": "O 80%, B 20%"}, {"frequency_cm-1": 301, "symmetry": "Bg", "area_percent_of_strongest": 25, "kinetic_energy_and_motion": "O 83%"}, {"frequency_cm-1": 334, "symmetry": "Bg", "area_percent_of_strongest": 8, "kinetic_energy_and_motion": "O 87%"}, {"frequency_cm-1": 338, "symmetry": "Ag", "area_percent_of_strongest": 31, "kinetic_energy_and_motion": "O 96%"}, {"frequency_cm-1": 367, "symmetry": "Ag", "area_percent_of_strongest": 16, "kinetic_energy_and_motion": "O 86%"}, {"frequency_cm-1": 400, "symmetry": "Ag", "area_percent_of_strongest": 30, "kinetic_energy_and_motion": "O 91%"}, {"frequency_cm-1": 416, "symmetry": "Bg", "area_percent_of_strongest": 6, "kinetic_energy_and_motion": "O 88%"}, {"frequency_cm-1": 426, "symmetry": "Ag", "area_percent_of_strongest": 15, "kinetic_energy_and_motion": "O 85%"}, {"frequency_cm-1": 473, "symmetry": "Bg", "area_percent_of_strongest": 2, "kinetic_energy_and_motion": "O 76%, B 24%"}, {"frequency_cm-1": 524, "symmetry": "Ag", "area_percent_of_strongest": 6, "kinetic_energy_and_motion": "O 89%"}, {"frequency_cm-1": 537, "symmetry": "Bg", "area_percent_of_strongest": 2, "kinetic_energy_and_motion": "O 95%"}, {"frequency_cm-1": 549, "symmetry": "Ag", "area_percent_of_strongest": 5, "kinetic_energy_and_motion": "O 81%, B 19%"}, {"frequency_cm-1": 569, "symmetry": "Bg", "area_percent_of_strongest": 3, "kinetic_energy_and_motion": "O 75%, B 25%"}, {"frequency_cm-1": 579, "symmetry": "Bg", "area_percent_of_strongest": 2, "kinetic_energy_and_motion": "O 82%, B 18%"}, {"frequency_cm-1": 655, "symmetry": "Ag", "area_percent_of_strongest": 13, "kinetic_energy_and_motion": "O 70%, B 30%"}, {"frequency_cm-1": 693, "symmetry": "Ag", "area_percent_of_strongest": 1, "kinetic_energy_and_motion": "O 76%, B 24%"}, {"frequency_cm-1": 722, "symmetry": "Bg", "area_percent_of_strongest": "<1", "kinetic_energy_and_motion": "B 55%, O 45%"}, {"frequency_cm-1": 745, "symmetry": "Ag", "area_percent_of_strongest": 4, "kinetic_energy_and_motion": "B 67%, O 33%"}, {"frequency_cm-1": 806, "symmetry": "Ag", "area_percent_of_strongest": 2, "kinetic_energy_and_motion": "O 53%, B 47%; stretches B–O"}, {"frequency_cm-1": 824, "symmetry": "Bg", "area_percent_of_strongest": "<1", "kinetic_energy_and_motion": "O 84%, B 16%"}, {"frequency_cm-1": 831, "symmetry": "Bg", "area_percent_of_strongest": 3, "kinetic_energy_and_motion": "O 64%, B 36%; stretches B–O"}, {"frequency_cm-1": 874, "symmetry": "Ag", "area_percent_of_strongest": 2, "kinetic_energy_and_motion": "O 81%, B 19%; stretches B–O"}, {"frequency_cm-1": 900, "symmetry": "Bg", "area_percent_of_strongest": 1, "kinetic_energy_and_motion": "O 61%, B 39%; stretches B–O"}, {"frequency_cm-1": 956, "symmetry": "Bg", "area_percent_of_strongest": 2, "kinetic_energy_and_motion": "O 51%, B 49%; stretches B–O"}, {"frequency_cm-1": 968, "symmetry": "Ag", "area_percent_of_strongest": 19, "kinetic_energy_and_motion": "B 79%, O 21%; stretches B–O"}, {"frequency_cm-1": 984, "symmetry": "Ag", "area_percent_of_strongest": 2, "kinetic_energy_and_motion": "O 60%, B 40%; stretches B–O"}, {"frequency_cm-1": 1001, "symmetry": "Bg", "area_percent_of_strongest": "<1", "kinetic_energy_and_motion": "B 66%, O 34%; stretches B–O"}, {"frequency_cm-1": 1011, "symmetry": "Ag", "area_percent_of_strongest": 4, "kinetic_energy_and_motion": "O 53%, B 47%; stretches B–O"}, {"frequency_cm-1": 1033, "symmetry": "Ag", "area_percent_of_strongest": 15, "kinetic_energy_and_motion": "B 76%, O 24%; stretches B–O"}, {"frequency_cm-1": 1063, "symmetry": "Bg", "area_percent_of_strongest": 2, "kinetic_energy_and_motion": "B 88%; stretches B–O"}, {"frequency_cm-1": 1118, "symmetry": "Bg", "area_percent_of_strongest": "<1", "kinetic_energy_and_motion": "B 56%, O 44%; stretches B–O"}, {"frequency_cm-1": 1181, "symmetry": "Ag", "area_percent_of_strongest": 38, "kinetic_energy_and_motion": "B 65%, O 35%; stretches B–O"}, {"frequency_cm-1": 1192, "symmetry": "Bg", "area_percent_of_strongest": "<1", "kinetic_energy_and_motion": "B 64%, O 36%; stretches B–O"}], "optical_modes_by_where_symmetry_allows_them": {"Raman": "19Ag + 20Bg", "infrared": "18Au + 18Bu"}, "mean_electronic_permittivity": 3.58}, "structure": {"cell": {"a": 16.124, "b": 4.202, "c": 7.317, "beta": 114.66}, "sites": [["Th", "4e", 0, 0.1904, 0.25], ["B", "8f", 0.1413, 0.3104, 0.9924], ["B", "8f", 0.196, 0.1977, 0.7046], ["O", "8f", 0.0523, 0.237, 0.9873], ["O", "8f", 0.133, 0.1973, 0.798], ["O", "8f", 0.1572, 0.3504, 0.5109], ["O", "8f", 0.2161, 0.1444, 0.1676]], "relaxed_in": "r²SCAN", "starting_structure": "a calculated one from the Materials Project"}, "ground_state": {"method": "r²SCAN", "program": "dft", "energy_above_hull_meV_per_atom": 0, "magnetic_order": "none"}, "notes_on_the_results": {"notes": ["The line at 236 cm⁻¹ is 97% as strong as the strongest, so a small error could make them change places.", "In the vibration at 82 cm⁻¹, with the largest move of an atom taken as 0.1 Å, the first-order changes of length include −0.02 to +0.06 Å for Th–O (2.39 to 2.60 Å long, and changing most at 2.39).", "For the three strongest lines, the sites with at least 15% of the kinetic energy are: Th (99%) in the Ag line at 82 cm⁻¹; O3 (34%) and O1 (25%) in the Ag line at 236 cm⁻¹; B1 (36%) and B2 (29%) in the Ag line at 1181 cm⁻¹. An element's sites are numbered in the structure's order.", "A separate calculation of its harmonic spectrum, by frozen waves, found no imaginary mode at its own wavevectors."]}, "run_times": {"this_property": ["r²SCAN DFPT Γ-point phonons, permittivity and Born charges with their ground state (26 atoms, 48 k-points, further k-points of its own for the field's response): 41 s on 16 vCPUs (AMD EPYC).", "r²SCAN DFPT Raman tensors and χ⁽²⁾ with their ground state (26 atoms, 16 k-points, further k-points of its own for the field's response): 77 s on 16 vCPUs (Intel Xeon).", "Together these used 31 vCPU-minutes."]}}